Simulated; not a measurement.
{"formula": "Ni2AlSi", "space_group": "P6_3/mmc", "property": "relaxed structure and formation energy", "method": {"name": "r²SCAN", "program": "dft", "known_error": "On alloys and other crystals with few anions or none in our tests, it missed measured formation enthalpies by 0.05 eV per atom and volumes by 1.5% on average. Its competing phases and elements may have used any of our builds. Put on one zero, their energies agreed within 0.13 meV per atom in nine of ten, but about one magnetic run in fifty ended in another state."}, "notes": ["A learned potential took the relaxation's first steps, and DFT finished it. No distortion of lower symmetry was looked for, except any that an order of spins or orbitals brings, so the crystal may be unstable against one.", "The hull is built from a list of measured and predicted phases of these elements, in the same method. Most of those were relaxed by a learned potential and then loosely by DFT, which in a few left the potential's cell as it was.", "In our tests the cohesive energies of 22 transition metals missed by 0.4 eV per atom on average, and a compound carries its elements' errors in proportion.", "The states at the Fermi level are averaged over about 0.1 eV.", "The formation energy is relative to ferromagnetic fcc Ni, fcc Al and diamond Si."], "structure": {"cell": {"a": 3.826, "c": 7.564}, "sites": [["Ni", "4f", "1/3", "2/3", 0.5831], ["Al", "2c", "1/3", "2/3", 0.25], ["Si", "2a", 0, 0, 0]], "relaxed_in": "r²SCAN", "before_relaxation": {"source": "a calculated one from the Alexandria database", "space_group": "P6_3/mmc", "cell": {"a": 3.864, "c": 7.629}, "sites": [["Ni", "4f", "1/3", "2/3", 0.5833], ["Al", "2c", "1/3", "2/3", 0.25], ["Si", "2a", 0, 0, 0]]}}, "values": {"formation_energy_eV_per_atom": -0.584, "energy_above_hull_meV_per_atom": 0, "cohesive_energy_eV_per_atom": 4.98, "band_gap_eV": 0.0, "states_at_fermi_level_per_eV_per_atom": 0.27, "unenhanced_sommerfeld_coefficient_mJ_per_K2_per_mol_of_atoms": 0.63, "density_g_per_cm3": 5.97, "volume_Å3_per_atom": 11.99, "magnetic_order": "none", "dimensions_of_bonding": 3, "is_polar": false, "nearest_neighbours_Å": {"Ni–Si": 2.3, "Ni–Al": 2.52}, "neighbours": {"Ni": "3 Si at 2.30 Å, 4 Al (1 at 2.52 and 3 at 2.54 Å) and 4 Ni (1 at 2.53 and 3 at 2.54 Å)", "Al": "8 Ni (2 at 2.52 and 6 at 2.54 Å) and 6 Si at 2.91 Å", "Si": "6 Ni at 2.30 Å and 6 Al at 2.91 Å"}, "shortest_distances_of_other_pairs_Å": {"Si–Si": 3.78, "Al–Al": 3.83}, "lowest_mixture_of_other_formulas": [{"formula": "Ni4Al3Si", "space_group": "R3", "share_of_atoms": 0.667, "formation_energy_eV_per_atom": -0.63, "structure_is_from": "our own calculations"}, {"formula": "NiSi", "space_group": "Pnma", "share_of_atoms": 0.333, "formation_energy_eV_per_atom": -0.475, "structure_is_from": "the Materials Project"}], "energy_above_that_mixture_meV_per_atom": -6}, "notes_on_the_results": {"notes": ["Another structure of this formula, one from the Materials Project in space group P2_1, lies 12 meV per atom above the crystal.", "The relaxed crystal is itself among the listed phases, one from Alexandria.", "No lower state came from starting with parallel spins."]}, "run_times": {"relaxation_and_ground_state": ["The learned potential PET-OMat, first guess at the structure, which DFT may not use (8 atoms): 6 s on 4 vCPUs (AMD EPYC).", "r²SCAN single point, 5 runs (8 atoms): from 5 s (405 k-points, light settings) to 11 s (1,183 k-points) on 4 vCPUs (AMD EPYC), summing to 39 s.", "r²SCAN relaxation (8 atoms, 500 k-points, 6 steps): 12 s on 4 vCPUs (AMD EPYC).", "r²SCAN relaxation (8 atoms, 1,183 k-points, 6 steps): 8 s on 16 vCPUs (AMD EPYC).", "r²SCAN single point with band energies (8 atoms, 600 k-points, bands at 189 k-points): 10 s on 4 vCPUs (AMD EPYC).", "Together these used 6.6 vCPU-minutes."]}}